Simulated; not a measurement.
{"formula": "In(SeO4)F", "space_group": "C2/m", "property": "Bader charges", "method": {"name": "r²SCAN, with Bader's analysis of the density", "program": "our DFT code", "known_error": "In our tests on over 100 crystals, our DFT code's and VASP's mean charges of an element differed by 0.01 e in the median, and by about 0.3 e at most, in perchlorates, where our DFT code's match a calculation with all the electrons."}, "notes": ["A Bader charge is not an oxidation state: in a salt it's usually smaller, and in an alloy it also counts how the atoms share the space.", "Our own script averages the atoms' charges, and gives any maximum of the density on a bond between two like atoms of a non-metal or metalloid to those atoms.", "The remaining notes are on the crystal's structure and ground state.", "The gap in r²SCAN is typically 20 to 30% too narrow, by our tests."], "structure": {"cell": {"a": 8.414, "b": 6.833, "c": 8.265, "beta": 117.86}, "sites": [["In", "4i", 0.0435, 0, 0.2182], ["Se", "4i", 0.3393, 0, 0.6801], ["O", "4i", 0.1443, 0, 0.6779], ["O", "4i", 0.2962, 0, 0.463], ["O", "8j", 0.0366, 0.3115, 0.2135], ["F", "4i", 0.169, 0, 0.0505]], "relaxed_in": "r²SCAN", "starting_structure": "a calculated one from the Alexandria database"}, "values": {"mean_charges_e": {"In": 2.18, "Se": 3.08, "O": -1.13, "F": -0.74}, "mean_basin_volumes_Å3": {"In": 11.4, "Se": 8.2, "O": 17.2, "F": 16.2}}, "ground_state": {"method": "r²SCAN", "program": "our DFT code", "energy_above_hull_meV_per_atom": 32, "magnetic_order": "none"}, "run_times": {"this_property": ["Our DFT code, r²SCAN single point with Bader charges (14 atoms, 180 k-points): 21 s on 4 vCPUs (AMD EPYC)."]}}